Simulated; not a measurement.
{"formula": "Ca2CuAu4Al3", "space_group": "P-4m2", "property": "orbital make-up of the electronic states", "method": {"name": "r²SCAN, with Löwdin's projections of the states", "program": "our DFT code", "known_error": "In our tests on 61 crystals, our DFT code and VASP agreed within 0.05 eV on a centre and 1 point on a share nine times in ten, but another choice of orbitals often changes a share by 10 to 60% of itself, and typically moves a centre by 0.1 eV, or by 0.3 for an early metal's d and 0.7 for a metal's p."}, "notes": ["Our DFT code projects the states on free atoms' orbitals, made orthogonal by Löwdin's method, and our own script averages over energy, so counts and shares are approximate.", "A shell's centre is the mean energy of the middle 80% of its filled states, over all its element's atoms, and its marks are the means around their 10% and 90% points. Its count includes its share of the bonds, so a formally empty shell has one too.", "Energies are from the Fermi level, and states are counted down to −12 eV, or −17 for Al 3p. A shell may have gaps between its marks, so its centre is a mean and needn't be a level. Weight in a distant band can pull a mark far out, and the centre too.", "Densities of states are of both spins, and are converged to about 5%, except beside narrow peaks and in dips. Those at the Fermi level are averaged over about 0.1 eV, so beside a steep edge they take in its tail.", "The rest of the states lies in shells that aren't named, such as most elements' outer s, or in no orbital, as between the atoms. Most metals' empty p shells aren't projected on, so their neighbours' counts and shares take in part of that weight.", "The empty d shell of Ca is projected on for the shares, and not for the counts.", "The d shell of Ca is wide enough to take in part of the neighbours' states, so its weight at the Fermi level can be too high.", "These states are calculated without spin–orbit coupling, which would split Au 5d."], "values": {"filled_shells": {"Cu 3d": {"electrons_per_atom": 9.8, "centre_eV": -2.54, "lower_mark_eV": -4.1, "upper_mark_eV": -1.9}, "Au 5d": {"electrons_per_atom": 9.7, "centre_eV": -5.41, "lower_mark_eV": -6.5, "upper_mark_eV": -4.1}, "Al 3p": {"electrons_per_atom": 2.7, "centre_eV": -3.16, "lower_mark_eV": -6.6, "upper_mark_eV": -0.4}}, "states_at_the_fermi_level_per_eV_per_atom": 0.44, "mean_states_per_eV_per_atom_in_ranges_from_the_fermi_level": {"−1.5 to 0 eV": 0.39, "−0.3 to 0 eV": 0.42, "0 to 0.3 eV": 0.45, "0 to 1.5 eV": 0.39}, "shares_at_the_fermi_level_percent": {"Al 3p": 45, "Ca 3d": 20, "Au 5d": 9, "Cu 3d": 2, "the rest": 24}, "states_at_the_fermi_level_per_eV_per_atom_of_its_element": {"Ca 3d": 0.44, "Cu 3d": 0.11, "Au 5d": 0.096, "Al 3p": 0.66}}, "structure": {"cell": {"a": 4.362, "c": 10.455}, "sites": [["Ca", "2g", 0, 0.5, 0.2454], ["Cu", "1a", 0, 0, 0], ["Au", "1c", 0.5, 0.5, 0.5], ["Au", "1d", 0, 0, 0.5], ["Au", "2g", 0, 0.5, 0.8667], ["Al", "1b", 0.5, 0.5, 0], ["Al", "2g", 0, 0.5, 0.6289]], "relaxed_in": "r²SCAN", "starting_structure": "a calculated one from the Alexandria database"}, "ground_state": {"method": "r²SCAN", "program": "our DFT code", "energy_above_hull_meV_per_atom": 61, "magnetic_order": "none"}, "notes_on_the_results": {"notes": ["Within 1.5 eV of the Fermi level the density of states, per eV and atom and averaged over about 0.1 eV, is highest (0.47) at +0.10 eV. Within 1.5 eV of the Fermi level it is lowest (0.29) at the lower end of that range."]}, "run_times": {"this_property": ["Our DFT code, r²SCAN single point with density of states, 2 runs (10 atoms, 256 k-points, 1,575-point k-mesh for the density of states): 29 to 30 s each on 16 vCPUs (AMD EPYC).", "Of these, the runs added for the analysis of the shells (methods run: r²SCAN) used 8.0 vCPU-minutes.", "Of these, the runs added for the analysis of the Fermi level (methods run: r²SCAN) used 7.7 vCPU-minutes.", "A calculation may also rest on runs that weren't added for it."]}}